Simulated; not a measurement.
{"series": "On β-ZrF₄(100) with one added ZrF₄ unit, MCl₃ hands one Cl to one Zr atom, and leaves with one of the surface's halogen atoms", "what_changes": "the central atom M", "about": "These values are gathered from the members' own records, and the series may have further members that aren't given here. A pair of members is compared in the methods that have both. The methods disagree on it if two put it in opposite orders, each by more than any stated margin, and it's otherwise too close to tell if one is within that margin. Signs are counted likewise. A percentage is null where the mean size is within the margin. Agreement between methods doesn't show that they're right.", "quantities": [{"quantity": "the largest rise on the whole way from the reactants to the products, any desorption included, in eV", "methods_and_checks": ["A model of a step in thermal atomic layer etching. Materials and reagents are varied systematically, so this pair needn't be a known or workable etch. A star marks what is bound to the surface. Each gas is the one written molecule, though some would condense or form dimers, as those of Al and Ga do strongly. Plane-wave PAW DFT on slabs in the DFT code, with no zero-point terms. A learned potential proposed the structures, r²SCAN+rVV10 converged them, and any other method is a single point on those. This sort missed our check against the temperatures at which chlorosilanes begin to exchange Cl for F on fluoride powders, which tests only an order. Over 14 cases, the path's highest point over the free reagent in r²SCAN+rVV10 put 16 of 22 like pairs (73%) in the measured order, where the mark was 75% and chance gives 50%. No other reagent or sort of surface was tested. Si(CH₃)₄, which doesn't react, lay above SiCl₄ on 5 of the 5 fluorides that have both values, where the mark was 5 of 6. No single step's measured barrier was found. RPBE has no dispersion term, so can put a state that dispersion binds, as it does a large adsorbed molecule, far too high. The methods' agreement is therefore also counted without it. A search with twice the effort and another seed led DFT to a highest saddle or a product over 0.1 eV lower in 8 of 28 repeated cases (by up to 1.19 eV), and to another sort of outcome in 3. On bare oxides alone, it found a lower one in 4 of 7. "], "members": [{"member": "Al", "note": "F* + AlCl₃ → Cl* + AlFCl₂. Al goes to a bridging F of the same Zr atom. In r²SCAN+rVV10 this path's own products lie 1.3 eV above the saddle. Its starting surface lies 0.1 eV above its lowest form. In r²SCAN+rVV10 it is the leaving molecule's desorption (with any later settling of the surface), after the exchange, from the most strongly bound state that was found, into which no path was calculated. Along the path alone it's 2.06 eV. ", "r²SCAN+rVV10": 2.53, "HSE06-D3(BJ)": 2.43, "rev-vdW-DF2": 2.03, "RPBE": 0.94, "ωB97M-V": 2.47}, {"member": "B", "note": "F* + BCl₃ → Cl* + BFCl₂. B goes to a terminal F of the same Zr atom. Its starting surface lies 0.1 eV above its lowest form. In r²SCAN+rVV10 it is the leaving molecule's desorption (with any later settling of the surface), after the exchange, from the most strongly bound state that was found, into which no path was calculated. Along the path alone it's 0.59 eV.", "r²SCAN+rVV10": 0.89, "HSE06-D3(BJ)": 0.74, "rev-vdW-DF2": 0.58, "RPBE": 0.7, "ωB97M-V": 0.84}], "agreement": {"margin": 0.03, "all methods but RPBE": {"on_each_member's_sign": {"agree": 2, "disagree": 0}, "on_each_pair's_order": {"agree": 1, "disagree": 0}}, "all methods": {"on_each_member's_sign": {"agree": 2, "disagree": 0}, "on_each_pair's_order": {"agree": 1, "disagree": 0}}, "HSE06-D3(BJ) against r²SCAN+rVV10": {"on_each_member's_sign": {"agree": 2, "disagree": 0}, "on_each_pair's_order": {"agree": 1, "disagree": 0}, "mean_difference": -0.125, "mean_absolute_difference_as_percent_of_the_mean_size": 7.3, "mean_absolute_difference_in_changes_between_members_as_percent_of_their_mean_size": 3.0}, "rev-vdW-DF2 against r²SCAN+rVV10": {"on_each_member's_sign": {"agree": 2, "disagree": 0}, "on_each_pair's_order": {"agree": 1, "disagree": 0}, "mean_difference": -0.405, "mean_absolute_difference_as_percent_of_the_mean_size": 23.7, "mean_absolute_difference_in_changes_between_members_as_percent_of_their_mean_size": 11.6}, "ωB97M-V against r²SCAN+rVV10": {"on_each_member's_sign": {"agree": 2, "disagree": 0}, "on_each_pair's_order": {"agree": 1, "disagree": 0}, "mean_difference": -0.055, "mean_absolute_difference_as_percent_of_the_mean_size": 3.2, "mean_absolute_difference_in_changes_between_members_as_percent_of_their_mean_size": 0.6}, "RPBE against r²SCAN+rVV10": {"on_each_member's_sign": {"agree": 2, "disagree": 0}, "on_each_pair's_order": {"agree": 1, "disagree": 0}, "mean_difference": -0.89, "mean_absolute_difference_as_percent_of_the_mean_size": 52.0, "mean_absolute_difference_in_changes_between_members_as_percent_of_their_mean_size": 85.4}}}, {"quantity": "the saddle's energy from the gas, in eV", "methods_and_checks": ["A model of a step in thermal atomic layer etching. Materials and reagents are varied systematically, so this pair needn't be a known or workable etch. A star marks what is bound to the surface. Each gas is the one written molecule, though some would condense or form dimers, as those of Al and Ga do strongly. Plane-wave PAW DFT on slabs in the DFT code, with no zero-point terms. A learned potential proposed the structures, r²SCAN+rVV10 converged them, and any other method is a single point on those. This sort missed our check against the temperatures at which chlorosilanes begin to exchange Cl for F on fluoride powders, which tests only an order. Over 14 cases, the path's highest point over the free reagent in r²SCAN+rVV10 put 16 of 22 like pairs (73%) in the measured order, where the mark was 75% and chance gives 50%. No other reagent or sort of surface was tested. Si(CH₃)₄, which doesn't react, lay above SiCl₄ on 5 of the 5 fluorides that have both values, where the mark was 5 of 6. No single step's measured barrier was found. RPBE has no dispersion term, so can put a state that dispersion binds, as it does a large adsorbed molecule, far too high. The methods' agreement is therefore also counted without it. A search with twice the effort and another seed led DFT to a highest saddle or a product over 0.1 eV lower in 8 of 28 repeated cases (by up to 1.19 eV), and to another sort of outcome in 3. On bare oxides alone, it found a lower one in 4 of 7. "], "members": [{"member": "Al", "note": "F* + AlCl₃ → Cl* + AlFCl₂. Al goes to a bridging F of the same Zr atom. In r²SCAN+rVV10 this path's own products lie 1.3 eV above the saddle. Its starting surface lies 0.1 eV above its lowest form.", "r²SCAN+rVV10": -1.22, "HSE06-D3(BJ)": -1.05, "rev-vdW-DF2": -0.74, "RPBE": 0.76, "ωB97M-V": -1.12}, {"member": "B", "note": "F* + BCl₃ → Cl* + BFCl₂. B goes to a terminal F of the same Zr atom. Its starting surface lies 0.1 eV above its lowest form.", "r²SCAN+rVV10": -0.36, "HSE06-D3(BJ)": -0.34, "rev-vdW-DF2": -0.18, "RPBE": 0.52, "ωB97M-V": -0.34}], "agreement": {"margin": 0.03, "all methods but RPBE": {"on_each_member's_sign": {"agree": 2, "disagree": 0}, "on_each_pair's_order": {"agree": 1, "disagree": 0}}, "all methods": {"on_each_member's_sign": {"agree": 0, "disagree": 2}, "on_each_pair's_order": {"agree": 0, "disagree": 1}}, "HSE06-D3(BJ) against r²SCAN+rVV10": {"on_each_member's_sign": {"agree": 2, "disagree": 0}, "on_each_pair's_order": {"agree": 1, "disagree": 0}, "mean_difference": 0.095, "mean_absolute_difference_as_percent_of_the_mean_size": 12.0, "mean_absolute_difference_in_changes_between_members_as_percent_of_their_mean_size": 17.4}, "rev-vdW-DF2 against r²SCAN+rVV10": {"on_each_member's_sign": {"agree": 2, "disagree": 0}, "on_each_pair's_order": {"agree": 1, "disagree": 0}, "mean_difference": 0.33, "mean_absolute_difference_as_percent_of_the_mean_size": 41.8, "mean_absolute_difference_in_changes_between_members_as_percent_of_their_mean_size": 34.9}, "ωB97M-V against r²SCAN+rVV10": {"on_each_member's_sign": {"agree": 2, "disagree": 0}, "on_each_pair's_order": {"agree": 1, "disagree": 0}, "mean_difference": 0.06, "mean_absolute_difference_as_percent_of_the_mean_size": 7.6, "mean_absolute_difference_in_changes_between_members_as_percent_of_their_mean_size": 9.3}, "RPBE against r²SCAN+rVV10": {"on_each_member's_sign": {"agree": 0, "disagree": 2}, "on_each_pair's_order": {"agree": 0, "disagree": 1}, "mean_difference": 1.43, "mean_absolute_difference_as_percent_of_the_mean_size": 181.0, "mean_absolute_difference_in_changes_between_members_as_percent_of_their_mean_size": 127.9}}}, {"quantity": "the adsorption energy, in eV", "methods_and_checks": ["A model of a step in thermal atomic layer etching. Materials and reagents are varied systematically, so this pair needn't be a known or workable etch. A star marks what is bound to the surface. Each gas is the one written molecule, though some would condense or form dimers, as those of Al and Ga do strongly. Plane-wave PAW DFT on slabs in the DFT code, with no zero-point terms. A learned potential proposed the structures, r²SCAN+rVV10 converged them, and any other method is a single point on those. This sort missed our check against the temperatures at which chlorosilanes begin to exchange Cl for F on fluoride powders, which tests only an order. Over 14 cases, the path's highest point over the free reagent in r²SCAN+rVV10 put 16 of 22 like pairs (73%) in the measured order, where the mark was 75% and chance gives 50%. No other reagent or sort of surface was tested. Si(CH₃)₄, which doesn't react, lay above SiCl₄ on 5 of the 5 fluorides that have both values, where the mark was 5 of 6. No single step's measured barrier was found. RPBE has no dispersion term, so can put a state that dispersion binds, as it does a large adsorbed molecule, far too high. The methods' agreement is therefore also counted without it. A search with twice the effort and another seed led DFT to a highest saddle or a product over 0.1 eV lower in 8 of 28 repeated cases (by up to 1.19 eV), and to another sort of outcome in 3. On bare oxides alone, it found a lower one in 4 of 7. "], "members": [{"member": "Al", "note": "F* + AlCl₃ → Cl* + AlFCl₂. The gas is bound as an adduct, by its Al to the surface's F. Its starting surface lies 0.1 eV above its lowest form.", "r²SCAN+rVV10": -1.99, "HSE06-D3(BJ)": -1.85, "rev-vdW-DF2": -1.52, "RPBE": -0.18, "ωB97M-V": -1.97}, {"member": "B", "note": "F* + BCl₃ → Cl* + BFCl₂. The gas is bound as an adduct, by its B to the surface's F. Its starting surface lies 0.1 eV above its lowest form.", "r²SCAN+rVV10": -0.92, "HSE06-D3(BJ)": -0.82, "rev-vdW-DF2": -0.57, "RPBE": 0.7, "ωB97M-V": -0.9}], "agreement": {"margin": 0.03, "all methods but RPBE": {"on_each_member's_sign": {"agree": 2, "disagree": 0}, "on_each_pair's_order": {"agree": 1, "disagree": 0}}, "all methods": {"on_each_member's_sign": {"agree": 1, "disagree": 1}, "on_each_pair's_order": {"agree": 1, "disagree": 0}}, "HSE06-D3(BJ) against r²SCAN+rVV10": {"on_each_member's_sign": {"agree": 2, "disagree": 0}, "on_each_pair's_order": {"agree": 1, "disagree": 0}, "mean_difference": 0.12, "mean_absolute_difference_as_percent_of_the_mean_size": 8.2, "mean_absolute_difference_in_changes_between_members_as_percent_of_their_mean_size": 3.7}, "rev-vdW-DF2 against r²SCAN+rVV10": {"on_each_member's_sign": {"agree": 2, "disagree": 0}, "on_each_pair's_order": {"agree": 1, "disagree": 0}, "mean_difference": 0.41, "mean_absolute_difference_as_percent_of_the_mean_size": 28.2, "mean_absolute_difference_in_changes_between_members_as_percent_of_their_mean_size": 11.2}, "ωB97M-V against r²SCAN+rVV10": {"on_each_member's_sign": {"agree": 2, "disagree": 0}, "on_each_pair's_order": {"agree": 1, "disagree": 0}, "mean_difference": 0.02, "mean_absolute_difference_as_percent_of_the_mean_size": 1.4, "mean_absolute_difference_in_changes_between_members_as_percent_of_their_mean_size": 0.0}, "RPBE against r²SCAN+rVV10": {"on_each_member's_sign": {"agree": 1, "disagree": 1}, "on_each_pair's_order": {"agree": 1, "disagree": 0}, "mean_difference": 1.72, "mean_absolute_difference_as_percent_of_the_mean_size": 117.9, "mean_absolute_difference_in_changes_between_members_as_percent_of_their_mean_size": 17.8}}}, {"quantity": "the reaction energy, in eV", "methods_and_checks": ["A model of a step in thermal atomic layer etching. Materials and reagents are varied systematically, so this pair needn't be a known or workable etch. A star marks what is bound to the surface. Each gas is the one written molecule, though some would condense or form dimers, as those of Al and Ga do strongly. Plane-wave PAW DFT on slabs in the DFT code, with no zero-point terms. A learned potential proposed the structures, r²SCAN+rVV10 converged them, and any other method is a single point on those. This sort missed our check against the temperatures at which chlorosilanes begin to exchange Cl for F on fluoride powders, which tests only an order. Over 14 cases, the path's highest point over the free reagent in r²SCAN+rVV10 put 16 of 22 like pairs (73%) in the measured order, where the mark was 75% and chance gives 50%. No other reagent or sort of surface was tested. Si(CH₃)₄, which doesn't react, lay above SiCl₄ on 5 of the 5 fluorides that have both values, where the mark was 5 of 6. No single step's measured barrier was found. RPBE has no dispersion term, so can put a state that dispersion binds, as it does a large adsorbed molecule, far too high. The methods' agreement is therefore also counted without it. A search with twice the effort and another seed led DFT to a highest saddle or a product over 0.1 eV lower in 8 of 28 repeated cases (by up to 1.19 eV), and to another sort of outcome in 3. On bare oxides alone, it found a lower one in 4 of 7. "], "members": [{"member": "Al", "note": "F* + AlCl₃ → Cl* + AlFCl₂. The surfaces before and after are each in the lowest form that was found with the ligand on that atom, and not the path's own. Any moves count from a rebuilt surface, 0.06 eV below the prepared one in r²SCAN+rVV10, in which the Zr atom has 6 F as neighbours. r²SCAN+rVV10 chose those forms, and in rev-vdW-DF2, RPBE and HSE06-D3(BJ) the path's own starting surface is lower, and in rev-vdW-DF2, RPBE and HSE06-D3(BJ) the path's own product is lower.", "r²SCAN+rVV10": 0.02, "rev-vdW-DF2": 0.03, "RPBE": 0.11, "HSE06-D3(BJ)": 0.03, "ωB97M-V": 0.05}, {"member": "B", "note": "F* + BCl₃ → Cl* + BFCl₂. The surfaces before and after are each in the lowest form that was found with the ligand on that atom, and not the path's own. Any moves count from a rebuilt surface, 0.06 eV below the prepared one in r²SCAN+rVV10, in which the Zr atom has 6 F as neighbours. r²SCAN+rVV10 chose those forms, and in rev-vdW-DF2, RPBE and HSE06-D3(BJ) the path's own starting surface is lower, and in rev-vdW-DF2, RPBE and HSE06-D3(BJ) the path's own product is lower.", "r²SCAN+rVV10": -0.35, "rev-vdW-DF2": -0.28, "RPBE": -0.21, "HSE06-D3(BJ)": -0.36, "ωB97M-V": -0.33}], "agreement": {"margin": 0.03, "all methods but RPBE": {"on_each_member's_sign": {"agree": 1, "disagree": 0, "too_close_to_tell": 1}, "on_each_pair's_order": {"agree": 1, "disagree": 0}}, "all methods": {"on_each_member's_sign": {"agree": 1, "disagree": 0, "too_close_to_tell": 1}, "on_each_pair's_order": {"agree": 1, "disagree": 0}}, "rev-vdW-DF2 against r²SCAN+rVV10": {"on_each_member's_sign": {"agree": 1, "disagree": 0, "too_close_to_tell": 1}, "on_each_pair's_order": {"agree": 1, "disagree": 0}, "mean_difference": 0.04, "mean_absolute_difference_as_percent_of_the_mean_size": 21.6, "mean_absolute_difference_in_changes_between_members_as_percent_of_their_mean_size": 16.2}, "HSE06-D3(BJ) against r²SCAN+rVV10": {"on_each_member's_sign": {"agree": 1, "disagree": 0, "too_close_to_tell": 1}, "on_each_pair's_order": {"agree": 1, "disagree": 0}, "mean_difference": 0.0, "mean_absolute_difference_as_percent_of_the_mean_size": 5.4, "mean_absolute_difference_in_changes_between_members_as_percent_of_their_mean_size": 5.4}, "ωB97M-V against r²SCAN+rVV10": {"on_each_member's_sign": {"agree": 1, "disagree": 0, "too_close_to_tell": 1}, "on_each_pair's_order": {"agree": 1, "disagree": 0}, "mean_difference": 0.025, "mean_absolute_difference_as_percent_of_the_mean_size": 13.5, "mean_absolute_difference_in_changes_between_members_as_percent_of_their_mean_size": 2.7}, "RPBE against r²SCAN+rVV10": {"on_each_member's_sign": {"agree": 1, "disagree": 0, "too_close_to_tell": 1}, "on_each_pair's_order": {"agree": 1, "disagree": 0}, "mean_difference": 0.115, "mean_absolute_difference_as_percent_of_the_mean_size": 62.2, "mean_absolute_difference_in_changes_between_members_as_percent_of_their_mean_size": 13.5}}}]}